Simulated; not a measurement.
{"formula": "Cs3CdH5", "space_group": "I4/mcm", "property": "dielectric response", "method": {"name": "r²SCAN perturbation theory, at 0 K", "program": "dft", "known_error": "In our tests against measurements, in r²SCAN, electronic permittivities of main-group and closed-shell compounds were typically 4% too high (65 crystals), and static ones under 20 were 4% off (85, mostly measured at room temperature)."}, "notes": ["The indices and the reflectance, at normal incidence, hold well below the gap and above the vibrations, and the polarisability is by Clausius and Mossotti's relation. A single permittivity is a mean over directions, and the single index and the reflectance follow from the mean electronic permittivity. The principal indices are listed lowest first, and the birefringence is their spread.", "Tensors have x along a and y in the plane of a and b, and a Born tensor is that of the atom at its site's listed position, with a row for each direction of the field. An element's sites are numbered in the structure's order.", "The listed frequencies are harmonic, at Γ and transverse, with each degenerate set given once. Stability away from Γ wasn't calculated.", "The remaining notes are on the crystal's structure and ground state.", "The gap in r²SCAN is typically 20 to 30% too narrow, by our tests."], "values": {"static_permittivity": 8.41, "electronic_permittivity": 3.08, "ionic_permittivity": 5.32, "refractive_index": 1.76, "principal_refractive_indices": [1.747, 1.747, 1.773], "birefringence": 0.026, "reflectance_below_the_gap": 0.075, "electronic_polarisability_Å3_per_formula_unit": 21.8, "static_permittivity_tensor": [[8.35, 0, 0], [0, 8.35, 0], [0, 0, 8.53]], "electronic_permittivity_tensor": [[3.05, 0, 0], [0, 3.05, 0], [0, 0, 3.14]], "born_charges_e": [{"site": "Cs1", "mean": 1.18, "tensor": [[1.21, 0, 0], [0, 1.21, 0], [0, 0, 1.12]]}, {"site": "Cs2", "mean": 1.14, "tensor": [[1.11, 0.03, 0], [0.03, 1.11, 0], [0, 0, 1.2]]}, {"site": "Cd", "mean": 1.01, "tensor": [[0.95, 0, 0], [0, 0.95, 0], [0, 0, 1.13]]}, {"site": "H1", "mean": -1.1, "tensor": [[-1.1, 0.07, 0], [-0.07, -1.1, 0], [0, 0, -1.12]]}, {"site": "H2", "mean": -0.84, "tensor": [[-0.82, -0.14, -0.16], [-0.14, -0.82, -0.16], [-0.16, -0.16, -0.88]]}], "infrared_active_frequencies_cm-1": [40, 55, 55, 73, 84, 259, 431, 489, 498, 538, 644, 1311, 1319], "permittivity_that_each_adds": [0.6, 0.02, 0.06, 1.1, 0.6, 0.0, 0.81, 0.31, 1.55, 0.12, 0.0, 0.1, 0.06], "other_optical_frequencies_cm-1": [27, 40, 45, 50, 51, 51, 55, 72, 74, 89, 269, 277, 295, 520, 532, 539, 555, 559, 611, 636, 1307, 1325, 1390, 1393], "highest_polar_longitudinal_frequency_cm-1": 1364}, "structure": {"cell": {"a": 8.376, "c": 12.7}, "sites": [["Cs", "4a", 0, 0, 0.25], ["Cs", "8h", 0.1797, 0.6797, 0], ["Cd", "4b", 0, 0.5, 0.25], ["H", "4c", 0, 0, 0], ["H", "16l", 0.1243, 0.6243, 0.3365]], "relaxed_in": "r²SCAN", "starting_structure": "a calculated one from the Materials Project"}, "ground_state": {"method": "r²SCAN", "program": "dft", "energy_above_hull_meV_per_atom": 0, "magnetic_order": "none"}, "notes_on_the_results": {"notes": ["Of the 5.32 that the ions add to the mean permittivity, 1.55 comes from the vibration at 498 cm⁻¹ (kinetic energy 98% H), 1.10 from that at 73 cm⁻¹ (55% Cd and 43% Cs) and 0.81 from that at 431 cm⁻¹ (99% H). The lowest vibration that adds 0.1 or more is at 40 cm⁻¹ (97% Cs), and adds 0.60. The polar vibrations' mean frequency, weighted by what each adds and taken over inverse squares, is 87 cm⁻¹.", "The lowest optical vibration's kinetic energy is 85% Cs and 14% Cd, and the highest one's 100% H.", "The structure's symmetry forbids piezoelectricity."]}, "run_times": {"this_property": ["r²SCAN DFPT Γ-point phonons, permittivity and Born charges with their ground state (18 atoms, 3×3×3 k-mesh, further k-points of its own for the field's response): 31 s on 16 vCPUs (AMD EPYC)."]}}